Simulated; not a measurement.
{"material": "NbB on AlN(0001)", "family": "contacts to nitride semiconductors", "design": {"semiconductor": "AlN", "face": "(0001)", "contact": "NbB"}, "name": "NbB on AlN(0001)", "semiconductor": "AlN", "semiconductor_face": "(0001)", "contact": "NbB", "contact_structure": "relaxed from COD 1511254", "contact_space_group": "Cmcm", "spin": "none, so any magnetic order is left out", "terminating_element": null, "segregated_element": null, "method": "Periodic cells of alternating semiconductor and contact, each with two interfaces and its own orientation of the contact, which takes the strain. The learned potential PET-MAD chose each cell's endings and arrangement. Our DFT code then relaxed all but the semiconductor's middle in r²SCAN (PAW, 480 eV). A barrier joins r²SCAN's Fermi level to the bulk's HSE06 band edges through the electrostatic potential in that middle, with spin–orbit coupling in the valence edge. It is the named face's, and the interface energy is the mean of that face's and the opposite one's. The interface energy is against the bulk semiconductor and the strained contact, whose strain energy is the learned potential's, at the chemical potentials given, which are in the middle of any range that is left free, and against the pure element for any added atoms. That with no reservoir has each cell at the potentials that favour it least, of those that the two crystals allow. A relaxation has settled once its forces are under 0.12 eV/Å and the next step promises under 0.03 eV, or once they are under 0.35 eV/Å and two steps have gained under 0.03 eV.", "check_against_measurements": {"summary": "This method failed its comparison with measurements on such contacts. Against published electron barriers of 13 contacts on GaN and AlN, it was 1.16 eV off (root mean square), though studies of n-type and p-type layers differ by more than that among themselves. Within one study, the difference between two contacts was 1.00 eV off, which is worse than the 0.42 eV of predicting none. AlGaN₂, BN, most compounds and interface energies are unchecked. That comparison came before the search was made to favour stoichiometric faces, and a rerun of most of its cases was still worse than predicting none. The calculated gaps of GaN and AlN are 3.15 and 5.61 eV, against a measured 3.43 (Liu et al., MRS Proceedings) and 6.02 (Physical Review B 82, 075208, 2010). So these values are this method's, and aren't known to be a real contact's.", "properties": {}}, "notes": ["on this polar face the barrier is rough, as the potential's slope in the semiconductor's middle is followed in a straight line to the face", "every interface is clean and at 0 K; the search lets the outer 3 to 4 Å of each crystal mix, which for a reactive metal can take up most or all of the contact, as that may be only 11 Å thick", "the search is short and can miss the lowest arrangement, and the barriers have no image lowering or band bending", "the k-mesh is shifted to leave out the zone's centre, so states at a band's very edge aren't sampled; a negative barrier means that the Fermi level lies in the band, and its size is rough", "VASP supplied the band edges' small steps from the k-mesh to the true extrema, and the spin–orbit shift", "in choosing the cells, any more or less N than a stoichiometric face has was priced at whichever end of the semiconductor's range of chemical potentials favours it least", "the search could add or remove outer atoms, so the element that meets the contact needn't be the one that usually ends this face"], "electron_barrier_eV": 2.55, "hole_barrier_eV": 3.06, "hse06_band_gap_eV": 5.61, "interface_energy_J_per_m2": 3.07, "interface_energy_with_no_reservoir_J_per_m2": 3.29, "values_are": "means over the cells", "cells_without_a_result": 0, "barrier_standard_error_eV": 0.27, "barrier_standard_error_is": "from these cells' scatter", "chemical_potentials_against_the_elements_eV": {"Al": -1.63, "N": -1.63, "Nb": -0.85, "B": -0.85}, "cells": [{"contact_face": "(021)", "contact_strains_percent": [-0.4, -5.8], "area_angstrom2": 66.8, "formula": "Al72B37N72Nb40", "electron_barrier_eV": 2.81, "hole_barrier_eV": 2.79, "interface_energy_J_per_m2": 2.9, "rough_electron_barrier_at_the_opposite_face_eV": 1.73, "k_mesh": [4, 4, 1], "largest_force_eV_per_angstrom": 0.046, "relaxation_settled": true, "thickest_mixed_layer_angstrom": 0.0, "contact_atoms": 77, "contact_atoms_over_3.6_angstrom_from_the_semiconductors": 50, "structure_from_the_learned_potential": {"lattice_angstrom": [[6.212, 0.0, 0.0], [0.0, 10.759, 0.0], [3.104, -3.45, 35.762]], "species": ["Nb", "Nb", "Nb", "Nb", "Nb", "Nb", "Nb", "Nb", "B", "B", "B", "B", "B", "B", "B", "B", "Nb", "Nb", "Nb", "Nb", "Nb", "Nb", "Nb", "Nb", "N", "N", "N", "N", "N", "N", "N", "N", "Al", "Al", "Al", "Al", "Al", "Al", "Al", "Al", "N", "N", "N", "N", "N", "N", "N", "N", "Al", "Al", "Al", "Al", "Al", "Al", "Al", "Al", "N", "N", "N", "N", "N", "N", "N", "N", "Al", "Al", "Al", "Al", "Al", "Al", "Al", "Al", "N", "N", "N", "N", "N", "N", "N", "N", "Al", "Al", "Al", "Al", "Al", "Al", "Al", "Al", "N", "N", "N", "N", "N", "N", "N", "N", "Al", "Al", "Al", "Al", "Al", "Al", "Al", "Al", "N", "N", "N", "N", "N", "N", "N", "N", "Al", "Al", "Al", "Al", "Al", "Al", "Al", "Al", "N", "N", "N", "N", "N", "N", "N", "N", "Al", "Al", "Al", "Al", "Al", "Al", "Al", "Al", "N", "N", "N", "N", "N", "N", "N", "N", "Al", "Al", "Al", "Al", "Al", "Al", "Al", "Al", "N", "N", "N", "N", "N", "N", "N", "N", "Al", "Al", "Al", "Al", "Al", "Al", "Al", "Al", "B", "B", "B", "B", "B", "Nb", "Nb", "Nb", "Nb", "Nb", "Nb", "Nb", "Nb", "B", "B", "B", "B", "B", "B", "B", "B", "Nb", "Nb", "Nb", "Nb", "Nb", "Nb", "Nb", "Nb", "B", "B", "B", "B", "B", "B", "B", "B", "Nb", "Nb", "Nb", "Nb", "Nb", "Nb", "Nb", "Nb", "B", "B", "B", "B", "B", "B", "B", "B"], "cartesian_positions_angstrom": [[3.104, 9.418, -15.042], [6.21, 9.418, -15.042], [4.658, 4.071, -15.036], [1.552, 4.071, -15.036], [1.553, 1.061, -14.825], [4.658, 1.06, -14.826], [3.105, 6.44, -14.755], [6.211, 6.44, -14.755], [6.212, 2.616, -13.983], [3.106, 2.616, -13.983], [4.657, 8.003, -13.91], [1.551, 8.003, -13.91], [4.659, 9.775, -13.348], [1.553, 9.775, -13.348], [3.106, 4.365, -13.293], [6.212, 4.365, -13.293], [6.214, 0.528, -12.439], [3.108, 0.528, -12.439], [1.554, 2.896, -12.216], [4.66, 2.896, -12.215], [4.661, 5.864, -12.193], [1.555, 5.865, -12.193], [3.106, 8.426, -12.182], [6.212, 8.426, -12.182], [1.555, 8.028, -10.428], [4.661, 8.028, -10.427], [3.107, 10.731, -10.343], [0.001, 10.731, -10.343], [0.001, 5.395, -10.326], [3.107, 5.395, -10.326], [4.66, 2.707, -10.143], [1.554, 2.707, -10.143], [4.66, 9.865, -9.72], [1.554, 9.865, -9.72], [3.108, 7.137, -9.645], [0.002, 7.137, -9.645], [0.0, 1.781, -9.642], [3.106, 1.781, -9.642], [4.66, 4.491, -9.622], [1.554, 4.491, -9.622], [4.659, 9.846, -7.838], [1.553, 9.846, -7.838], [3.106, 7.186, -7.798], [0.0, 7.186, -7.798], [4.659, 4.504, -7.762], [3.105, 1.773, -7.77], [-0.0, 1.773, -7.77], [1.553, 4.504, -7.762], [3.106, 10.744, -7.179], [6.212, 10.744, -7.179], [1.552, 2.683, -7.166], [4.658, 2.683, -7.166], [1.553, 8.079, -7.164], [4.658, 8.079, -7.164], [6.211, 5.388, -7.142], [3.106, 5.388, -7.142], [-0.0, -0.011, -5.296], [3.106, -0.011, -5.296], [1.552, 2.689, -5.284], [6.212, 5.386, -5.274], [4.658, 2.689, -5.284], [3.106, 5.386, -5.274], [1.553, 8.07, -5.291], [4.659, 8.07, -5.291], [4.658, 9.862, -4.668], [1.553, 9.862, -4.668], [6.211, 1.79, -4.674], [4.658, 4.481, -4.666], [3.105, 1.79, -4.674], [1.553, 4.481, -4.666], [6.212, 7.175, -4.664], [3.106, 7.175, -4.664], [4.659, 9.863, -2.781], [1.553, 9.863, -2.781], [6.212, 1.793, -2.781], [4.659, 4.483, -2.781], [3.106, 1.793, -2.781], [1.553, 4.483, -2.781], [6.212, 7.173, -2.781], [3.106, 7.173, -2.781], [0.0, 0.0, -2.193], [3.106, 0.0, -2.193], [1.553, 2.69, -2.193], [6.212, 5.38, -2.193], [4.659, 2.69, -2.193], [3.106, 5.38, -2.193], [1.553, 8.069, -2.193], [4.659, 8.069, -2.193], [0.0, 0.0, -0.294], [3.106, 0.0, -0.294], [1.553, 2.69, -0.294], [6.212, 5.38, -0.294], [4.659, 2.69, -0.294], [3.106, 5.38, -0.294], [1.553, 8.069, -0.294], [4.659, 8.069, -0.294], [4.659, 9.863, 0.294], [1.553, 9.863, 0.294], [6.212, 1.793, 0.294], [4.659, 4.483, 0.294], [3.106, 1.793, 0.294], [1.553, 4.483, 0.294], [6.212, 7.173, 0.294], [3.106, 7.173, 0.294], [4.659, 9.863, 2.193], [1.553, 9.863, 2.193], [6.212, 1.793, 2.193], [4.659, 4.483, 2.193], [3.106, 1.793, 2.193], [1.553, 4.483, 2.193], [6.212, 7.173, 2.193], [3.106, 7.173, 2.193], [0.0, 0.0, 2.781], [3.106, 0.0, 2.781], [1.553, 2.69, 2.781], [6.212, 5.38, 2.781], [4.659, 2.69, 2.781], [3.106, 5.38, 2.781], [1.553, 8.069, 2.781], [4.659, 8.069, 2.781], [0.004, -0.001, 4.698], [3.103, -0.001, 4.698], [1.553, 2.685, 4.683], [6.212, 5.382, 4.683], [4.659, 2.685, 4.682], [3.105, 5.382, 4.683], [1.553, 8.076, 4.689], [4.659, 8.072, 4.691], [4.659, 9.866, 5.269], [1.553, 9.862, 5.283], [6.212, 1.796, 5.267], [4.659, 4.479, 5.25], [3.106, 1.796, 5.267], [1.553, 4.478, 5.253], [6.215, 7.176, 5.258], [3.102, 7.176, 5.258], [4.659, 4.475, 7.148], [1.554, 4.472, 7.152], [6.212, 1.8, 7.182], [3.097, 7.18, 7.172], [0.01, 7.18, 7.172], [3.107, 1.8, 7.182], [4.66, 9.869, 7.186], [1.554, 9.858, 7.232], [6.211, 5.372, 7.707], [3.107, 5.372, 7.707], [4.66, 8.065, 7.727], [6.201, 0.019, 7.756], [3.118, 0.019, 7.756], [1.553, 2.693, 7.756], [4.659, 2.699, 7.757], [1.553, 8.052, 7.762], [3.103, 5.363, 9.599], [-0.0, 5.363, 9.599], [4.659, 8.065, 9.632], [3.125, 0.03, 9.695], [6.191, 0.03, 9.695], [4.656, 2.694, 9.696], [1.55, 2.682, 9.697], [1.553, 8.058, 9.786], [1.553, 9.958, 10.214], [4.658, 9.842, 10.272], [1.551, 4.473, 10.273], [4.657, 4.476, 10.301], [6.113, 7.082, 10.3], [3.202, 7.081, 10.3], [6.202, 1.842, 10.35], [3.11, 1.842, 10.35], [1.55, 7.965, 11.434], [0.003, 4.269, 12.269], [3.094, 4.269, 12.269], [1.55, 9.515, 12.285], [4.655, 9.573, 12.368], [1.549, 5.794, 12.862], [6.206, 0.336, 12.856], [3.108, 0.336, 12.857], [4.656, 5.746, 12.931], [1.548, 2.779, 12.92], [4.654, 2.781, 12.925], [3.134, 8.142, 13.124], [6.178, 8.142, 13.125], [0.004, 4.304, 14.009], [3.092, 4.304, 14.009], [1.549, 9.669, 14.021], [4.655, 9.704, 14.064], [1.55, 0.697, 14.626], [4.656, 0.712, 14.645], [3.099, 6.074, 14.681], [6.212, 6.073, 14.681], [1.549, 7.632, 15.505], [4.654, 7.627, 15.526], [3.1, 2.258, 15.443], [6.21, 2.258, 15.443], [1.548, 4.629, 15.718], [4.654, 4.629, 15.716], [3.098, 10.032, 15.733], [6.211, 10.032, 15.733], [1.549, 0.84, 16.561], [4.654, 0.841, 16.564], [3.1, 6.187, 16.58], [6.209, 6.187, 16.58], [1.55, 2.566, 17.245], [4.656, 2.566, 17.245], [3.1, 7.942, 17.275], [6.21, 7.942, 17.275], [1.549, 9.506, 18.111], [4.655, 9.506, 18.11], [3.101, 4.106, 18.127], [6.209, 4.107, 18.127], [1.549, 6.497, 18.332], [4.655, 6.497, 18.333], [3.102, 1.14, 18.327], [6.209, 1.14, 18.327], [1.549, 2.682, 19.208], [4.655, 2.682, 19.206], [3.102, 8.059, 19.164], [6.208, 8.059, 19.164], [1.55, 4.405, 19.893], [4.656, 4.405, 19.892], [3.103, 9.822, 19.865], [6.209, 9.822, 19.865]]}, "structure_relaxed_in_r2scan": {"lattice_angstrom": [[6.212, 0.0, 0.0], [0.0, 10.759, 0.0], [3.104, -3.478, 35.754]], "species": ["Nb", "Nb", "Nb", "Nb", "Nb", "Nb", "Nb", "Nb", "B", "B", "B", "B", "B", "B", "B", "B", "Nb", "Nb", "Nb", "Nb", "Nb", "Nb", "Nb", "Nb", "N", "N", "N", "N", "N", "N", "N", "N", "Al", "Al", "Al", "Al", "Al", "Al", "Al", "Al", "N", "N", "N", "N", "N", "N", "N", "N", "Al", "Al", "Al", "Al", "Al", "Al", "Al", "Al", "N", "N", "N", "N", "N", "N", "N", "N", "Al", "Al", "Al", "Al", "Al", "Al", "Al", "Al", "N", "N", "N", "N", "N", "N", "N", "N", "Al", "Al", "Al", "Al", "Al", "Al", "Al", "Al", "N", "N", "N", "N", "N", "N", "N", "N", "Al", "Al", "Al", "Al", "Al", "Al", "Al", "Al", "N", "N", "N", "N", "N", "N", "N", "N", "Al", "Al", "Al", "Al", "Al", "Al", "Al", "Al", "N", "N", "N", "N", "N", "N", "N", "N", "Al", "Al", "Al", "Al", "Al", "Al", "Al", "Al", "N", "N", "N", "N", "N", "N", "N", "N", "Al", "Al", "Al", "Al", "Al", "Al", "Al", "Al", "N", "N", "N", "N", "N", "N", "N", "N", "Al", "Al", "Al", "Al", "Al", "Al", "Al", "Al", "B", "B", "B", "B", "B", "Nb", "Nb", "Nb", "Nb", "Nb", "Nb", "Nb", "Nb", "B", "B", "B", "B", "B", "B", "B", "B", "Nb", "Nb", "Nb", "Nb", "Nb", "Nb", "Nb", "Nb", "B", "B", "B", "B", "B", "B", "B", "B", "Nb", "Nb", "Nb", "Nb", "Nb", "Nb", "Nb", "Nb", "B", "B", "B", "B", "B", "B", "B", "B"], "cartesian_positions_angstrom": [[3.106, 9.364, -15.032], [6.212, 9.364, -15.032], [4.659, 4.022, -15.037], [1.553, 4.022, -15.037], [1.553, 1.036, -14.827], [4.659, 1.036, -14.829], [3.107, 6.402, -14.762], [6.211, 6.402, -14.762], [6.212, 2.578, -13.985], [3.106, 2.578, -13.985], [4.659, 7.949, -13.917], [1.553, 7.95, -13.916], [4.659, 9.701, -13.366], [1.553, 9.702, -13.368], [3.106, 4.314, -13.318], [6.212, 4.314, -13.318], [6.213, 0.455, -12.434], [3.105, 0.455, -12.434], [1.553, 2.861, -12.215], [4.659, 2.858, -12.22], [4.659, 5.783, -12.229], [1.553, 5.788, -12.236], [3.106, 8.378, -12.201], [6.212, 8.378, -12.201], [1.553, 8.037, -10.36], [4.659, 8.038, -10.36], [3.106, 10.726, -10.297], [0.0, 10.726, -10.297], [-0.001, 5.401, -10.281], [3.107, 5.401, -10.281], [4.659, 2.72, -10.122], [1.553, 2.72, -10.122], [4.659, 9.861, -9.713], [1.553, 9.86, -9.713], [3.106, 7.146, -9.642], [-0.0, 7.146, -9.642], [-0.0, 1.784, -9.673], [3.106, 1.784, -9.673], [4.659, 4.498, -9.618], [1.553, 4.5, -9.62], [4.659, 9.853, -7.8], [1.553, 9.852, -7.8], [3.106, 7.185, -7.765], [-0.0, 7.185, -7.765], [4.659, 4.506, -7.733], [3.106, 1.779, -7.759], [0.0, 1.779, -7.759], [1.553, 4.506, -7.734], [3.106, 10.753, -7.188], [6.212, 10.753, -7.188], [1.553, 2.683, -7.186], [4.659, 2.683, -7.185], [1.553, 8.084, -7.166], [4.659, 8.084, -7.166], [6.212, 5.39, -7.147], [3.106, 5.39, -7.147], [0.0, -0.004, -5.283], [3.106, -0.004, -5.283], [1.553, 2.693, -5.278], [6.212, 5.388, -5.26], [4.659, 2.693, -5.278], [3.106, 5.388, -5.26], [1.553, 8.073, -5.275], [4.659, 8.073, -5.275], [4.659, 9.866, -4.678], [1.553, 9.866, -4.678], [6.212, 1.794, -4.686], [4.659, 4.482, -4.676], [3.106, 1.794, -4.686], [1.553, 4.482, -4.676], [6.212, 7.177, -4.672], [3.106, 7.177, -4.672], [4.659, 9.863, -2.781], [1.553, 9.863, -2.781], [6.212, 1.793, -2.781], [4.659, 4.483, -2.781], [3.106, 1.793, -2.781], [1.553, 4.483, -2.781], [6.212, 7.173, -2.781], [3.106, 7.173, -2.781], [0.0, 0.0, -2.193], [3.106, 0.0, -2.193], [1.553, 2.69, -2.193], [6.212, 5.38, -2.193], [4.659, 2.69, -2.193], [3.106, 5.38, -2.193], [1.553, 8.069, -2.193], [4.659, 8.069, -2.193], [0.0, 0.0, -0.294], [3.106, 0.0, -0.294], [1.553, 2.69, -0.294], [6.212, 5.38, -0.294], [4.659, 2.69, -0.294], [3.106, 5.38, -0.294], [1.553, 8.069, -0.294], [4.659, 8.069, -0.294], [4.659, 9.863, 0.294], [1.553, 9.863, 0.294], [6.212, 1.793, 0.294], [4.659, 4.483, 0.294], [3.106, 1.793, 0.294], [1.553, 4.483, 0.294], [6.212, 7.173, 0.294], [3.106, 7.173, 0.294], [4.659, 9.863, 2.193], [1.553, 9.863, 2.193], [6.212, 1.793, 2.193], [4.659, 4.483, 2.193], [3.106, 1.793, 2.193], [1.553, 4.483, 2.193], [6.212, 7.173, 2.193], [3.106, 7.173, 2.193], [0.0, 0.0, 2.781], [3.106, 0.0, 2.781], [1.553, 2.69, 2.781], [6.212, 5.38, 2.781], [4.659, 2.69, 2.781], [3.106, 5.38, 2.781], [1.553, 8.069, 2.781], [4.659, 8.069, 2.781], [0.004, 0.004, 4.689], [3.101, 0.004, 4.689], [1.553, 2.691, 4.672], [6.212, 5.39, 4.672], [4.659, 2.69, 4.672], [3.105, 5.39, 4.672], [1.553, 8.083, 4.676], [4.659, 8.079, 4.681], [4.659, 9.873, 5.281], [1.553, 9.864, 5.302], [6.212, 1.8, 5.278], [4.659, 4.485, 5.256], [3.106, 1.8, 5.279], [1.553, 4.484, 5.257], [6.217, 7.185, 5.27], [3.1, 7.185, 5.27], [4.659, 4.485, 7.137], [1.553, 4.482, 7.139], [6.21, 1.808, 7.177], [3.095, 7.192, 7.164], [0.01, 7.192, 7.164], [3.107, 1.808, 7.177], [4.658, 9.882, 7.183], [1.552, 9.861, 7.232], [6.212, 5.386, 7.719], [3.106, 5.386, 7.719], [4.658, 8.076, 7.754], [6.202, 0.028, 7.784], [3.114, 0.028, 7.784], [1.552, 2.705, 7.776], [4.658, 2.71, 7.782], [1.552, 8.053, 7.824], [3.105, 5.368, 9.58], [-0.0, 5.368, 9.58], [4.658, 8.081, 9.627], [3.123, 0.048, 9.694], [6.193, 0.048, 9.694], [4.658, 2.716, 9.687], [1.552, 2.707, 9.675], [1.552, 8.065, 9.773], [1.552, 9.962, 10.226], [4.658, 9.855, 10.269], [1.553, 4.5, 10.259], [4.659, 4.503, 10.292], [6.074, 7.057, 10.362], [3.243, 7.057, 10.363], [6.209, 1.858, 10.357], [3.108, 1.858, 10.357], [1.552, 7.949, 11.423], [0.002, 4.226, 12.243], [3.1, 4.226, 12.243], [1.551, 9.452, 12.278], [4.657, 9.541, 12.368], [1.551, 5.724, 12.878], [6.204, 0.277, 12.851], [3.111, 0.277, 12.851], [4.657, 5.693, 12.941], [1.551, 2.76, 12.929], [4.657, 2.757, 12.946], [3.145, 8.088, 13.132], [6.169, 8.088, 13.132], [0.004, 4.278, 14.001], [3.098, 4.278, 14.001], [1.551, 9.636, 14.003], [4.657, 9.685, 14.058], [1.551, 0.643, 14.617], [4.657, 0.666, 14.633], [3.1, 6.031, 14.67], [6.214, 6.031, 14.67], [1.551, 7.569, 15.519], [4.657, 7.562, 15.545], [3.102, 2.195, 15.447], [6.212, 2.195, 15.447], [1.551, 4.589, 15.697], [4.657, 4.588, 15.7], [3.1, 9.985, 15.714], [6.214, 9.985, 15.714], [1.551, 0.788, 16.543], [4.657, 0.792, 16.548], [3.101, 6.134, 16.581], [6.213, 6.134, 16.581], [1.551, 2.507, 17.222], [4.657, 2.51, 17.221], [3.102, 7.886, 17.274], [6.212, 7.886, 17.274], [1.551, 9.435, 18.119], [4.657, 9.435, 18.118], [3.103, 4.033, 18.129], [6.211, 4.033, 18.129], [1.551, 6.447, 18.327], [4.657, 6.446, 18.326], [3.104, 1.087, 18.308], [6.21, 1.087, 18.308], [1.551, 2.61, 19.216], [4.657, 2.612, 19.214], [3.104, 7.999, 19.173], [6.21, 7.999, 19.173], [1.551, 4.327, 19.878], [4.657, 4.33, 19.876], [3.104, 9.749, 19.856], [6.209, 9.749, 19.856]]}}, {"contact_face": "(111)", "contact_strains_percent": [-0.7, -5.0], "area_angstrom2": 58.5, "formula": "Al63B35N63Nb36", "electron_barrier_eV": 2.28, "hole_barrier_eV": 3.32, "interface_energy_J_per_m2": 3.25, "rough_electron_barrier_at_the_opposite_face_eV": 2.34, "k_mesh": [6, 4, 1], "largest_force_eV_per_angstrom": 0.053, "relaxation_settled": true, "thickest_mixed_layer_angstrom": 0.0, "contact_atoms": 71, "contact_atoms_over_3.6_angstrom_from_the_semiconductors": 48, "structure_from_the_learned_potential": {"lattice_angstrom": [[0.0, 5.38, 0.0], [-10.871, -2.69, 0.0], [-0.431, 1.964, 36.263]], "species": ["B", "B", "B", "Nb", "Nb", "Nb", "Nb", "Nb", "Nb", "B", "B", "B", "B", "B", "B", "Nb", "Nb", "Nb", "Nb", "Nb", "Nb", "B", "B", "N", "N", "N", "N", "N", "N", "N", "Al", "Al", "Al", "Al", "Al", "Al", "Al", "N", "N", "N", "N", "N", "N", "N", "Al", "Al", "Al", "Al", "Al", "Al", "Al", "N", "N", "N", "N", "N", "N", "N", "Al", "Al", "Al", "Al", "Al", "Al", "Al", "N", "N", "N", "N", "N", "N", "N", "Al", "Al", "Al", "Al", "Al", "Al", "Al", "N", "N", "N", "N", "N", "N", "N", "Al", "Al", "Al", "Al", "Al", "Al", "Al", "N", "N", "N", "N", "N", "N", "N", "Al", "Al", "Al", "Al", "Al", "Al", "Al", "N", "N", "N", "N", "N", "N", "N", "Al", "Al", "Al", "Al", "Al", "Al", "Al", "N", "N", "N", "N", "N", "N", "N", "Al", "Al", "Al", "Al", "Al", "Al", "Al", "N", "N", "N", "N", "N", "N", "N", "Al", "Al", "Al", "Al", "Al", "Al", "Al", "B", "B", "B", "Nb", "Nb", "Nb", "B", "B", "Nb", "Nb", "Nb", "B", "B", "B", "B", "Nb", "Nb", "Nb", "Nb", "Nb", "Nb", "B", "B", "B", "B", "B", "B", "Nb", "Nb", "Nb", "Nb", "Nb", "Nb", "B", "B", "B", "B", "B", "B", "Nb", "Nb", "Nb", "Nb", "Nb", "Nb", "B", "B", "B"], "cartesian_positions_angstrom": [[-1.65, 0.267, -15.02], [-5.276, 2.947, -15.012], [-8.896, 0.252, -14.999], [-3.909, -0.517, -14.859], [-0.269, 2.142, -14.834], [-7.51, 2.137, -14.806], [-3.133, 2.123, -14.354], [-10.387, 2.1, -14.318], [-6.748, -0.577, -14.3], [-1.758, 4.031, -14.222], [-8.99, -1.367, -14.16], [-5.349, 1.328, -14.149], [-3.052, 3.954, -12.971], [-10.278, -1.481, -12.839], [-6.663, 1.234, -12.799], [-5.212, 3.068, -12.556], [-1.723, 0.354, -12.546], [-8.985, 0.372, -12.519], [-1.054, 3.038, -12.198], [-8.112, 3.023, -12.121], [-4.525, 0.366, -12.103], [-10.396, 2.387, -11.867], [-6.676, -0.311, -11.855], [-3.109, 0.047, -10.369], [-0.032, 5.345, -10.36], [-4.69, 2.65, -10.362], [-6.163, -0.034, -10.349], [-9.291, -0.001, -10.242], [-1.523, 2.693, -10.217], [-7.79, 2.718, -10.1], [-3.116, 1.819, -9.701], [-6.221, 1.798, -9.681], [-4.624, -0.979, -9.659], [-10.82, -0.912, -9.664], [-1.6, 4.503, -9.653], [-9.335, 1.757, -9.638], [-7.759, -0.861, -9.608], [-4.65, -0.905, -7.804], [-3.114, 1.798, -7.813], [-6.2, 1.774, -7.796], [-10.866, -0.916, -7.792], [-1.563, 4.498, -7.796], [-9.344, 1.791, -7.763], [-7.746, -0.878, -7.749], [-1.555, 2.686, -7.189], [-7.765, 2.684, -7.184], [-4.659, 2.68, -7.167], [-3.11, 0.013, -7.168], [-9.32, -0.002, -7.154], [-6.2, 0.001, -7.146], [-0.006, -0.002, -7.143], [-9.321, -0.004, -5.274], [-6.203, -0.001, -5.272], [-7.763, 2.685, -5.292], [-3.108, 0.002, -5.289], [-4.658, 2.69, -5.286], [-0.006, -0.0, -5.27], [-1.554, 2.69, -5.3], [-0.004, 1.795, -4.668], [-7.764, -0.902, -4.674], [-9.316, 1.792, -4.671], [-4.656, -0.898, -4.666], [-6.213, 1.794, -4.669], [-1.557, 4.48, -4.671], [-3.105, 1.795, -4.672], [0.0, 1.793, -2.781], [-7.765, -0.897, -2.781], [-9.318, 1.793, -2.781], [-4.659, -0.897, -2.781], [-6.212, 1.793, -2.781], [-1.553, 4.483, -2.781], [-3.106, 1.793, -2.781], [-9.318, 0.0, -2.193], [-6.212, 0.0, -2.193], [-7.765, 2.69, -2.193], [-3.106, 0.0, -2.193], [-4.659, 2.69, -2.193], [0.0, 0.0, -2.193], [-1.553, 2.69, -2.193], [-9.318, 0.0, -0.294], [-6.212, 0.0, -0.294], [-7.765, 2.69, -0.294], [-3.106, 0.0, -0.294], [-4.659, 2.69, -0.294], [0.0, 0.0, -0.294], [-1.553, 2.69, -0.294], [0.0, 1.793, 0.294], [-7.765, -0.897, 0.294], [-9.318, 1.793, 0.294], [-4.659, -0.897, 0.294], [-6.212, 1.793, 0.294], [-1.553, 4.483, 0.294], [-3.106, 1.793, 0.294], [0.0, 1.793, 2.193], [-7.765, -0.897, 2.193], [-9.318, 1.793, 2.193], [-4.659, -0.897, 2.193], [-6.212, 1.793, 2.193], [-1.553, 4.483, 2.193], [-3.106, 1.793, 2.193], [-9.318, 0.0, 2.781], [-6.212, 0.0, 2.781], [-7.765, 2.69, 2.781], [-3.106, 0.0, 2.781], [-4.659, 2.69, 2.781], [0.0, 0.0, 2.781], [-1.553, 2.69, 2.781], [-9.319, -0.002, 4.679], [-6.208, -0.004, 4.693], [-7.765, 2.69, 4.693], [-3.107, 0.002, 4.688], [-4.658, 2.692, 4.69], [0.0, 0.002, 4.698], [-1.554, 2.69, 4.694], [0.004, 1.8, 5.262], [-7.77, -0.891, 5.256], [-9.316, 1.784, 5.257], [-4.652, -0.897, 5.268], [-6.209, 1.791, 5.259], [-1.559, 4.485, 5.262], [-3.11, 1.793, 5.263], [-6.209, 1.787, 7.171], [-7.779, -0.883, 7.169], [-9.312, 1.773, 7.171], [-1.563, 4.487, 7.18], [-3.114, 1.795, 7.18], [-10.862, -0.882, 7.184], [-4.641, -0.896, 7.193], [-7.765, 2.7, 7.702], [-10.862, 2.688, 7.701], [-6.21, -0.015, 7.728], [-1.562, 2.689, 7.729], [-4.669, 2.688, 7.752], [-3.098, 0.02, 7.768], [-9.316, -0.0, 7.781], [-7.769, 2.713, 9.594], [-10.848, 2.668, 9.585], [-6.203, -0.057, 9.644], [-1.58, 2.683, 9.655], [-4.704, 2.673, 9.689], [-3.068, 0.051, 9.755], [-9.328, -0.009, 9.84], [-1.486, 4.458, 10.191], [-6.292, 1.709, 10.205], [-9.293, 1.867, 10.244], [-0.08, 1.713, 10.274], [-4.627, -0.916, 10.298], [-3.149, 1.877, 10.351], [-7.714, -0.939, 10.359], [-7.304, 1.129, 12.357], [-3.748, 3.807, 12.39], [-0.1, 1.102, 12.404], [-9.499, 0.227, 12.413], [-2.307, 0.234, 12.508], [-5.891, 2.962, 12.612], [-3.712, 2.123, 12.843], [-7.373, -0.559, 12.893], [-1.531, 2.934, 12.88], [-8.769, 2.93, 12.964], [-5.164, 0.286, 12.989], [-0.143, 4.811, 13.008], [-1.479, 4.7, 14.507], [-8.748, -0.659, 14.521], [-5.141, 2.017, 14.602], [-7.363, 1.21, 14.715], [-0.096, 1.226, 14.706], [-3.713, 3.895, 14.719], [-2.977, 1.195, 15.131], [-10.218, 1.194, 15.154], [-6.607, -1.49, 15.176], [-1.576, 3.075, 15.329], [-8.83, 3.083, 15.356], [-5.21, 0.386, 15.368], [-6.528, 0.286, 16.781], [-2.893, 2.972, 16.763], [-10.143, -2.406, 16.766], [-5.139, 2.182, 16.961], [-1.51, 4.868, 16.934], [-8.763, -0.51, 16.955], [-8.008, 2.152, 17.434], [-4.38, -0.539, 17.422], [-0.756, 2.151, 17.416], [-6.619, -1.343, 17.622], [-2.99, 1.348, 17.597], [-10.24, 1.348, 17.61], [-7.929, -1.439, 19.015], [-4.299, 1.252, 18.993], [-0.674, 3.944, 18.997], [-6.542, 0.456, 19.199], [-2.908, 3.15, 19.182], [-10.159, -2.236, 19.197], [-9.405, 0.422, 19.679], [-5.786, 3.117, 19.675], [-2.158, 0.432, 19.653], [-8.018, 2.307, 19.871], [-4.394, -0.374, 19.852], [-0.766, 2.312, 19.85]]}, "structure_relaxed_in_r2scan": {"lattice_angstrom": [[0.0, 5.38, 0.0], [-10.871, -2.69, 0.0], [-0.369, 1.976, 36.256]], "species": ["B", "B", "B", "Nb", "Nb", "Nb", "Nb", "Nb", "Nb", "B", "B", "B", "B", "B", "B", "Nb", "Nb", "Nb", "Nb", "Nb", "Nb", "B", "B", "N", "N", "N", "N", "N", "N", "N", "Al", "Al", "Al", "Al", "Al", "Al", "Al", "N", "N", "N", "N", "N", "N", "N", "Al", "Al", "Al", "Al", "Al", "Al", "Al", "N", "N", "N", "N", "N", "N", "N", "Al", "Al", "Al", "Al", "Al", "Al", "Al", "N", "N", "N", "N", "N", "N", "N", "Al", "Al", "Al", "Al", "Al", "Al", "Al", "N", "N", "N", "N", "N", "N", "N", "Al", "Al", "Al", "Al", "Al", "Al", "Al", "N", "N", "N", "N", "N", "N", "N", "Al", "Al", "Al", "Al", "Al", "Al", "Al", "N", "N", "N", "N", "N", "N", "N", "Al", "Al", "Al", "Al", "Al", "Al", "Al", "N", "N", "N", "N", "N", "N", "N", "Al", "Al", "Al", "Al", "Al", "Al", "Al", "N", "N", "N", "N", "N", "N", "N", "Al", "Al", "Al", "Al", "Al", "Al", "Al", "B", "B", "B", "Nb", "Nb", "Nb", "B", "B", "Nb", "Nb", "Nb", "B", "B", "B", "B", "Nb", "Nb", "Nb", "Nb", "Nb", "Nb", "B", "B", "B", "B", "B", "B", "Nb", "Nb", "Nb", "Nb", "Nb", "Nb", "B", "B", "B", "B", "B", "B", "Nb", "Nb", "Nb", "Nb", "Nb", "Nb", "B", "B", "B"], "cartesian_positions_angstrom": [[-1.697, 0.261, -15.051], [-5.33, 2.942, -15.008], [-8.947, 0.247, -14.989], [-3.956, -0.529, -14.854], [-0.309, 2.142, -14.834], [-7.558, 2.135, -14.803], [-3.183, 2.125, -14.367], [-10.446, 2.114, -14.325], [-6.803, -0.574, -14.3], [-1.799, 4.031, -14.236], [-9.041, -1.362, -14.151], [-5.398, 1.333, -14.155], [-3.081, 3.954, -12.974], [-10.343, -1.479, -12.806], [-6.704, 1.234, -12.781], [-5.213, 3.059, -12.545], [-1.785, 0.375, -12.657], [-9.011, 0.382, -12.492], [-1.099, 3.049, -12.185], [-8.153, 3.028, -12.142], [-4.543, 0.368, -12.108], [-10.441, 2.365, -11.815], [-6.677, -0.301, -11.842], [-3.13, 0.045, -10.304], [-0.006, 5.344, -10.279], [-4.694, 2.643, -10.33], [-6.175, -0.033, -10.321], [-9.272, 0.008, -10.165], [-1.528, 2.693, -10.192], [-7.787, 2.732, -10.082], [-3.118, 1.814, -9.698], [-6.235, 1.798, -9.694], [-4.63, -0.979, -9.662], [-10.807, -0.906, -9.675], [-1.591, 4.519, -9.664], [-9.322, 1.767, -9.635], [-7.755, -0.862, -9.597], [-4.655, -0.906, -7.778], [-3.112, 1.803, -7.783], [-6.199, 1.772, -7.775], [-10.865, -0.912, -7.764], [-1.56, 4.499, -7.774], [-9.333, 1.795, -7.724], [-7.741, -0.881, -7.711], [-1.55, 2.69, -7.198], [-7.76, 2.683, -7.185], [-4.66, 2.68, -7.173], [-3.109, 0.012, -7.181], [-9.318, -0.0, -7.164], [-6.196, 0.002, -7.147], [-0.003, 0.001, -7.153], [-9.319, -0.004, -5.262], [-6.2, 0.001, -5.257], [-7.758, 2.685, -5.273], [-3.107, 0.003, -5.279], [-4.657, 2.692, -5.274], [-0.005, 0.0, -5.259], [-1.553, 2.693, -5.286], [-0.003, 1.795, -4.68], [-7.763, -0.9, -4.685], [-9.315, 1.792, -4.684], [-4.653, -0.897, -4.676], [-6.21, 1.795, -4.677], [-1.555, 4.482, -4.682], [-3.103, 1.796, -4.685], [0.0, 1.793, -2.781], [-7.765, -0.897, -2.781], [-9.318, 1.793, -2.781], [-4.659, -0.897, -2.781], [-6.212, 1.793, -2.781], [-1.553, 4.483, -2.781], [-3.106, 1.793, -2.781], [-9.318, 0.0, -2.193], [-6.212, 0.0, -2.193], [-7.765, 2.69, -2.193], [-3.106, 0.0, -2.193], [-4.659, 2.69, -2.193], [0.0, 0.0, -2.193], [-1.553, 2.69, -2.193], [-9.318, 0.0, -0.294], [-6.212, 0.0, -0.294], [-7.765, 2.69, -0.294], [-3.106, 0.0, -0.294], [-4.659, 2.69, -0.294], [0.0, 0.0, -0.294], [-1.553, 2.69, -0.294], [0.0, 1.793, 0.294], [-7.765, -0.897, 0.294], [-9.318, 1.793, 0.294], [-4.659, -0.897, 0.294], [-6.212, 1.793, 0.294], [-1.553, 4.483, 0.294], [-3.106, 1.793, 0.294], [0.0, 1.793, 2.193], [-7.765, -0.897, 2.193], [-9.318, 1.793, 2.193], [-4.659, -0.897, 2.193], [-6.212, 1.793, 2.193], [-1.553, 4.483, 2.193], [-3.106, 1.793, 2.193], [-9.318, 0.0, 2.781], [-6.212, 0.0, 2.781], [-7.765, 2.69, 2.781], [-3.106, 0.0, 2.781], [-4.659, 2.69, 2.781], [0.0, 0.0, 2.781], [-1.553, 2.69, 2.781], [-9.318, -0.0, 4.67], [-6.21, -0.003, 4.684], [-7.765, 2.692, 4.685], [-3.109, 0.002, 4.677], [-4.659, 2.692, 4.683], [0.0, 0.001, 4.689], [-1.553, 2.69, 4.684], [0.007, 1.801, 5.271], [-7.771, -0.889, 5.27], [-9.315, 1.784, 5.268], [-4.655, -0.895, 5.278], [-6.211, 1.791, 5.269], [-1.561, 4.485, 5.266], [-3.108, 1.792, 5.268], [-6.212, 1.784, 7.168], [-7.781, -0.882, 7.171], [-9.312, 1.775, 7.166], [-1.566, 4.487, 7.166], [-3.111, 1.792, 7.168], [-10.86, -0.884, 7.175], [-4.645, -0.894, 7.187], [-7.767, 2.702, 7.73], [-10.865, 2.687, 7.714], [-6.215, -0.017, 7.763], [-1.559, 2.688, 7.742], [-4.667, 2.685, 7.76], [-3.097, 0.018, 7.79], [-9.319, 0.002, 7.824], [-7.759, 2.711, 9.6], [-10.857, 2.667, 9.573], [-6.204, -0.062, 9.658], [-1.574, 2.674, 9.632], [-4.692, 2.666, 9.659], [-3.073, 0.037, 9.737], [-9.339, 0.007, 9.81], [-1.482, 4.441, 10.214], [-6.28, 1.712, 10.223], [-9.299, 1.881, 10.25], [-0.079, 1.711, 10.289], [-4.623, -0.93, 10.297], [-3.14, 1.866, 10.342], [-7.732, -0.936, 10.4], [-7.299, 1.135, 12.343], [-3.743, 3.807, 12.389], [-0.109, 1.088, 12.407], [-9.487, 0.199, 12.472], [-2.289, 0.228, 12.54], [-5.867, 2.933, 12.65], [-3.677, 2.112, 12.781], [-7.315, -0.573, 12.82], [-1.521, 2.943, 12.897], [-8.758, 2.932, 12.976], [-5.145, 0.289, 13.023], [-0.107, 4.799, 12.963], [-1.493, 4.686, 14.543], [-8.777, -0.677, 14.578], [-5.177, 2.013, 14.647], [-7.369, 1.179, 14.716], [-0.099, 1.204, 14.71], [-3.715, 3.875, 14.717], [-2.979, 1.192, 15.137], [-10.219, 1.188, 15.162], [-6.611, -1.486, 15.183], [-1.572, 3.07, 15.324], [-8.826, 3.073, 15.347], [-5.205, 0.381, 15.378], [-6.535, 0.281, 16.798], [-2.901, 2.965, 16.77], [-10.149, -2.414, 16.778], [-5.14, 2.176, 16.97], [-1.516, 4.864, 16.937], [-8.768, -0.518, 16.961], [-8.008, 2.157, 17.432], [-4.381, -0.54, 17.413], [-0.757, 2.151, 17.416], [-6.618, -1.338, 17.612], [-2.989, 1.352, 17.59], [-10.239, 1.352, 17.605], [-7.924, -1.439, 19.027], [-4.3, 1.251, 18.999], [-0.67, 3.946, 18.999], [-6.537, 0.457, 19.204], [-2.905, 3.149, 19.18], [-10.153, -2.233, 19.202], [-9.402, 0.432, 19.675], [-5.784, 3.127, 19.67], [-2.156, 0.435, 19.648], [-8.013, 2.316, 19.867], [-4.39, -0.364, 19.837], [-0.761, 2.325, 19.842]]}}], "notes_on_the_results": {"notes": ["the search could add or remove atoms at the chemical potentials given, as if from a reservoir, and the interface energy includes what that gained; had the two crystals been their only source, with pure elements left over, the same cells would give 3.29 J/m², or less if those elements reacted in turn"]}, "run_times": ["structure search with the learned potential PET-MAD, 4 runs (197 to 242 atoms): 1,016 to 1,743 s each on 16 vCPUs (AMD EPYC).", "r²SCAN relaxation in our DFT code, 2 runs (197 to 221 atoms): 169 to 423 s each on 16 vCPUs (AMD EPYC).", "r²SCAN single point in our DFT code (221 atoms): 1,220 s on 16 vCPUs (Intel Xeon).", "r²SCAN single point in our DFT code (197 atoms): 231 s on 16 vCPUs (AMD EPYC)."]}